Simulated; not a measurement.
{"formula": "Y3Mg3Rh2Ir", "space_group": "P-62m", "property": "plasma frequency and Fermi velocity", "method": {"name": "r²SCAN", "program": "The DFT code and BoltzTraP2 26.3.1", "known_error": "In our tests on 28 metals, its plasma frequencies missed the measured ones by 13% in the median and were mostly too high, most of all in the magnets Fe and FeSn, at 1.7 and 2.6 times the measured."}, "notes": ["BoltzTraP2 interpolated the bands from 252 irreducible k-points. The sums over the Fermi surface are at 300 K, without spin–orbit coupling. The plasma frequency is Drude's, unscreened. All electrons are taken to have one mean free path λ, which isn't calculated. Correlations that make electrons heavier are left out."], "values": {"plasma_frequency_eV": 3.21, "rms_fermi_velocity_1e5_m_per_s": 4.07, "resistivity_times_mean_free_path_1e-16_ohm_m2": 21.5, "lowest_plasma_frequency_eV": 3.2, "highest_plasma_frequency_eV": 3.22, "resistivity_times_mean_free_path_along_best_axis_1e-16_ohm_m2": 21.0, "resistivity_times_mean_free_path_along_worst_axis_1e-16_ohm_m2": 22.5}, "structure": {"cell": {"a": 7.248, "c": 4.066}, "sites": [["Y", "3f", 0.409, 0, 0], ["Mg", "3g", 0.7571, 0, 0.5], ["Rh", "2d", "1/3", "2/3", 0.5], ["Ir", "1a", 0, 0, 0]], "relaxed_in": "r²SCAN", "starting_structure": "a calculated one from the Open Quantum Materials Database"}, "ground_state": {"method": "r²SCAN", "program": "dft", "energy_above_hull_meV_per_atom": 13, "magnetic_order": "none"}, "notes_on_the_results": {"notes": ["The plasma frequency is 3.20 eV in the ab plane and 3.22 along c, with a root mean square of 3.21. On their own k-mesh, these sums have 0.49 states per eV and atom at the Fermi level.", "The resistivity times λ is 21.0 × 10⁻¹⁶ Ω m² in the ab plane and 22.5 along c, with a harmonic mean of 21.5."]}, "run_times": {"this_property": ["r²SCAN single point with band energies, 2 runs (9 atoms, 360 k-points): 26 s (bands at 56 k-points) and 34 s (bands at 108 k-points) on 4 vCPUs (AMD EPYC).", "r²SCAN single point with band energies, 3 runs (9 atoms, 360 k-points): from 11 s (bands at 252 k-points) to 16 s (bands at 320 k-points) on 16 vCPUs (AMD EPYC), summing to 42 s.", "BoltzTraP2, band interpolation and Boltzmann transport, 3 runs (9 atoms, 5 bands): from 4 s (56 irreducible k-points) to 4 s (252 irreducible k-points) on 4 vCPUs (Intel Xeon), summing to 12 s.", "Together these used 16 vCPU-minutes."]}}